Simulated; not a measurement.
{"formula": "Rb2NpTa3O12", "space_group": "R-3m", "property": "Mössbauer parameters", "of": {"nucleus": "237Np"}, "method": {"name": "r²SCAN", "program": "dft", "known_error": "In our tests its isomer shifts missed 6 measured ones by 6 mm/s on average, of a range of 92."}, "notes": ["The parameters are for atoms at rest. They are calculated with harder PAW data than usual. Velocities are for the γ ray of 59.54 keV. The coupling is eQVzz, for the ground level's tabulated quadrupole moment Q of +3886 mb (Stone, IAEA, INDC(NDS)-0833, 2021).", "The isomer shift is against NpAl₂, from the density at the nucleus by a straight line that is fitted to the measured shifts of 6 sites. So few sites, of which only one is in a metal, make the known error itself unsure. The one of Np(VI) was missed by 16 mm/s when it was left out of the fit. We haven't compared this nucleus's calculated couplings with measured ones.", "Spin–orbit coupling is left out, which can move the gradients at and beside Np and Ta. In our tests it moved some heavy elements' by next to nothing, and Bi's in Bi₂Se₃ by over half.", "The remaining notes are on the crystal's structure and ground state.", "Where empty 5f levels set the gap, that in r²SCAN can be far narrower than a hybrid functional's, and we haven't tested it against measurement.", "With spin–orbit coupling a gap in r²SCAN is usually too narrow, so it needn't be nearer the real one than the gap without."], "structure": {"cell": {"a": 7.39, "c": 18.759}, "sites": [["Rb", "6c", 0, 0, 0.3941], ["Np", "3a", 0, 0, 0], ["Ta", "9d", 0.5, 0, 0.5], ["O", "18h", 0.1255, 0.8745, 0.185], ["O", "18h", 0.1276, 0.8724, 0.9379]], "relaxed_in": "r²SCAN", "starting_structure": "a calculated one from the Alexandria database"}, "values": {"sites": {"Np": {"isomer_shift_mm_per_s": -83, "quadrupole_coupling_mm_per_s": 8.38, "Vzz_1e21_V_per_m2": 4.28, "asymmetry": 0, "Vzz_axis": "along c"}}}, "ground_state": {"method": "r²SCAN", "program": "dft", "energy_above_hull_meV_per_atom": 33, "magnetic_order": "none"}, "run_times": {"this_property": ["r²SCAN single point with electric field gradients (18 atoms, 5×5×5 k-mesh, 800 eV cutoff): 73 s on 4 vCPUs (Intel Xeon)."]}}